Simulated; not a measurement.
{"material": "amorphous Ge₈₇Si₁₃ oxide", "nominal_atomic_percent": {"Ge": 29.0, "O": 66.67, "Si": 4.33}, "how_its_cells_were_made": "The learned potential PET-MAD-S 1.6 cooled 6 melts of about 100 atoms (starting temperature 3500 to 3900 K) at 77 to 85 K/ps, with its pressure corrected to DFT's, to 45% of their starting temperature, and then to 300 K in a few ps. VASP, in r²SCAN+rVV10 without spin, then relaxed each glass's atoms and volume at 0 K. Springs kept the hot anions from pairing. So fast a quench leaves more disorder than a real glass has, and the composition may really crystallise or unmix.", "cell": "Number 2 of 6. One cell's values scatter about the glass's.", "atoms_in_the_cell": {"Ge": 29, "O": 68, "Si": 5}, "structure": {"method": "A learned potential's quench, last relaxed in r²SCAN+rVV10 by our DFT code.", "cubic_cell_side_angstrom": 11.74, "positions_angstrom": {"Ge": [[4.81, 10.8, 4.73], [9.17, 5.69, 3.45], [3.31, 10.43, 9.47], [8.62, 1.04, 7.59], [10.65, 3.59, 4.84], [6.41, 2.71, 6.49], [6.95, 2.8, 0.98], [5.45, 6.03, 9.26], [6.32, 5.85, 6.35], [11.16, 2.5, 7.76], [7.76, 0.85, 10.55], [1.64, 9.73, 0.01], [0.52, 7.4, 1.7], [1.77, 7.9, 9.35], [5.58, 7.85, 3.75], [9.08, 10.15, 6.16], [1.77, 10.6, 5.15], [7.69, 7.9, 1.59], [1.71, 0.58, 7.61], [9.24, 8.53, 8.11], [11.14, 8.98, 4.15], [8.94, 9.77, 11.12], [7.4, 5.67, 11.47], [10.62, 2.76, 10.61], [1.79, 5.29, 4.28], [1.4, 7.72, 6.27], [3.41, 5.93, 2.22], [11.16, 0.11, 0.2], [9.45, 1.76, 2.54]], "O": [[9.37, 6.8, 4.81], [10.41, 10.66, 10.88], [10.28, 9.83, 7.46], [8.46, 0.02, 6.18], [6.49, 4.44, 0.56], [5.8, 11.57, 3.54], [5.5, 6.7, 7.66], [10.59, 4.91, 6.18], [3.3, 4.75, 3.51], [4.72, 11.28, 8.91], [2.09, 6.46, 10.28], [7.95, 6.35, 2.41], [5.62, 4.25, 6.47], [1.84, 11.31, 9.03], [7.63, 0.36, 8.88], [0.97, 7.37, 7.91], [8.79, 8.62, 9.79], [3.17, 11.31, 4.41], [3.37, 5.42, 0.58], [4.78, 9.06, 4.67], [6.79, 8.73, 2.83], [9.0, 4.14, 4.22], [0.81, 11.01, 0.82], [5.42, 11.15, 6.33], [2.26, 6.32, 5.6], [11.04, 3.9, 0.13], [6.06, 6.52, 4.77], [0.82, 8.94, 10.39], [4.19, 4.82, 9.73], [11.68, 7.8, 5.33], [6.16, 2.03, 4.92], [8.96, 8.88, 0.91], [7.98, 5.57, 6.68], [9.9, 7.01, 7.6], [0.58, 4.13, 4.32], [2.31, 9.19, 6.07], [9.0, 2.09, 10.69], [1.83, 8.45, 1.2], [6.51, 1.73, 11.38], [8.07, 2.62, 7.05], [4.54, 7.2, 2.48], [9.13, 5.64, 11.62], [7.72, 11.01, 11.34], [9.65, 9.78, 4.54], [1.11, 2.14, 8.0], [10.22, 1.08, 8.28], [8.62, 2.95, 1.51], [7.06, 5.56, 9.75], [10.79, 2.35, 6.08], [10.83, 3.61, 9.09], [10.06, 0.49, 1.48], [3.31, 0.77, 6.99], [5.6, 1.73, 7.68], [11.72, 1.44, 10.96], [3.22, 10.27, 11.22], [10.99, 8.12, 2.64], [0.86, 11.59, 6.26], [10.47, 5.38, 2.3], [1.65, 6.4, 2.74], [8.15, 0.99, 3.41], [4.67, 7.08, 10.49], [6.84, 7.26, 0.22], [3.19, 8.8, 8.82], [6.03, 2.21, 2.33], [10.74, 2.35, 3.49], [11.6, 6.51, 0.37], [0.68, 10.13, 3.88], [7.98, 8.93, 6.88]], "Si": [[9.49, 6.07, 6.32], [4.79, 0.36, 7.49], [6.56, 1.27, 3.56], [3.52, 5.92, 10.77], [10.5, 5.31, 0.67]]}}, "density": {"method": "The volume that VASP's r²SCAN+rVV10 gave after the learned potential's quench.", "known_error": "It was 4% from the measured density (root mean square) in 45 oxide glasses and dense films.", "g_per_cm3": 3.42}, "thermal_conductivity": {"method": "Calculated by the harmonic theory of Allen and Feldman, in r²SCAN+rVV10 without spin, by our plane-wave PAW DFT code. That relaxed the cell's atoms again at its volume, to 0.003 eV/Å, and found its force constants by perturbation theory, at 500 eV and Γ. They were interpolated to 4×4×4 wavevectors, with the long-ranged forces of the Born charges. A mode's diffusivity sums its couplings to the others by the heat flux, and we gave that sum's delta function a Gaussian's standard deviation of 1.1 meV, which is four spacings of the lower half of the modes. The modes have Bose–Einstein statistics, and the structure is frozen at every temperature. Anharmonicity, the long free paths of sound waves, any electrons' heat and a film's interfaces are left out.", "known_error": "It usually reads low, and it failed its check on films. For about 55 bulk oxide glasses at room temperature, it gave a median 0.8 of the measured value, and 0.65 to 1.1 for eight in ten. About a quarter of those were measured as diffusivities, which we multiplied by our own heat capacities. For 19 oxide and nitride films the median was 0.8 too, but that range was 0.5 to 1.6, and it predicted the changes between one laboratory's films no better than assuming none. In–Zn and In–Ga–Zn oxides read 0.45 to 0.75, and no oxide of Hf or Zr could be checked. Other temperatures are nearly unchecked, and the cold values can be much lower still, as Si₃N₄'s was at 100 K.", "at_300_k_w_per_m_k": 0.532, "along_x_y_and_z_at_300_k_w_per_m_k": [0.429, 0.494, 0.673], "by_temperature_w_per_m_k": {"100 K": 0.34, "150 K": 0.424, "200 K": 0.474, "250 K": 0.507, "300 K": 0.532, "400 K": 0.565, "500 K": 0.585, "600 K": 0.597}}, "dielectric_response": {"method": "Perturbation theory in r²SCAN+rVV10 by our DFT code, on a shifted 2×2×2 mesh, with the ions' part from the harmonic modes at Γ. One soft mode can dominate that part in a cell.", "known_error": "These weren't themselves checked against measurements. In 356 oxide cells both constants were a median 2% above those of a method in VASP, whose static constant erred by about 25% against measured oxides. That one was 1.6 to 1.8 times too high for five of nine films with much La or Zr, and only 0.4 to 0.6 of the four highest measured constants, those of Nb₂O₅, SrTa₂O₆, LaLuO₃ and a bismuth borate.", "electronic_dielectric_constant": 2.53, "static_dielectric_constant": 5.01, "mean_born_charges_e": {"Ge": 3.17, "O": -1.59, "Si": 3.25}}, "run_times": ["r²SCAN+rVV10 relaxation, perturbation theory with a field and Allen–Feldman sums in our DFT code (102 atoms): 800 s on 16 vCPUs (AMD EPYC)."]}